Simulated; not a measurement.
{"formula": "Cu2MgO4", "space_group": "I4_1/a", "property": "point defect", "of": {"defect": "Mg vacancy"}, "method": {"name": "r²SCAN supercell at one k-point, searched from several starting structures in PBEsol, corrected for its size, and set against HSE06's band edges", "program": "VASP 6.6.1, with our DFT code for the band edges and the permittivity, and pydefect 0.10.1 for the correction", "known_error": "This sort of defect wasn't checked systematically, but donors' levels deeper than 0.1 eV were 0.4 eV from measured ones on average, and anion vacancies' 0.6 eV; formation energies were 0.5 eV off for Schottky and Frenkel pairs, nearly all in halides, and a like calculation of neutral oxygen vacancies was 0.8 eV off."}, "notes": ["Charges from +4 to −2 were calculated, in a supercell of 84 atoms whose images lie 9.7 Å apart. There, at one mean-value k-point, away from Γ, VASP relaxed 56 defect structures with PBEsol, and then, with r²SCAN, the best at each charge that the defect held. A relaxation stops, often at its first step in the second functional, once it is predicted to gain under 4 meV more in the first or 8 meV in the second, and that gain is counted. One that runs out of steps may have up to 50 meV left. The size correction (after Kumagai and Oba) uses a static permittivity of 11 to 24 by axis.", "At a charge of 0 or above, the vacancy's holes can bond the anions around it in many ways. So further starting structures brought those anions together, or moved one towards the empty site. The most promising new structures, if any, were also relaxed in r²SCAN, and count where it finds them clearly lower. A still lower one isn't ruled out.", "The remaining notes are on the crystal's structure and ground state.", "In our tests on oxides and fluorides of Cu or Ag that is beyond divalent, the gap in r²SCAN was typically 45 to 65% narrower than HSE06's, which may itself be too wide."], "caution": "Some of these results are doubtful; see the notes after them.", "values": {"host_band_gap_eV": 2.12, "stable_charges": [2, -1, -2], "further_charges_may_be_stable": true, "transition_levels": [{"charges": "+2/-1", "above_valence_band_eV": null, "below_conduction_band_eV": null}, {"charges": "-1/-2", "above_valence_band_eV": null, "below_conduction_band_eV": null}], "formation_energy_with_fermi_level_at_valence_band_top_eV": {"+2": 2.5, "0": 4.24, "-1": null, "-2": 6.63}, "formation_energy_with_fermi_level_in_mid_gap_eV": null, "growth_for_these_energies": {"chemical_potentials_from_elements_at_0_K_eV": {"Mg": -5.95}, "in_equilibrium_with": ["the phases into which the crystal would decompose, in its place", "solid MgO from the Materials Project"]}, "unpaired_electrons": {"+2": 0, "-1": 1, "-2": 0}}, "structure": {"origin_choice": 2, "cell": {"a": 5.368, "c": 9.313}, "sites": [["Cu", "8c", 0, 0, 0], ["Mg", "4b", 0, 0.25, 0.625], ["O", "16f", 0.1569, 0.0468, 0.8272]], "relaxed_in": "r²SCAN", "starting_structure": "a calculated one from the Materials Project"}, "ground_state": {"method": "r²SCAN", "program": "our DFT code", "energy_above_hull_meV_per_atom": 12, "magnetic_order": "none"}, "notes_on_the_results": {"notes": ["Aligned by the mean electrostatic potential, HSE06's valence-band top lies 0.93 eV below r²SCAN's, and its conduction-band bottom 0.33 eV above r²SCAN's, whose gap is 0.86 eV with the supercell's settings. Unless it is said below, a deep level stays put while those edges move, so its depth changes by that edge's shift.", "It isn't clear whether one of its orbitals shifts with a band edge from r²SCAN to HSE06, which leaves its donor level, its acceptor level (between 0.86 and 1.20 eV above the valence-band top) and its level (−1/−2) unsettled.", "At a charge of −2, its 8 nearest O (at first 2.19 to 2.33 Å away) move about 0.15 Å outwards. At a charge of −1, with one unpaired electron and 54% of the atoms' spin on four O, its 8 nearest O (at first 2.19 to 2.33 Å away) move about 0.15 Å outwards. At a charge of +2, its 8 nearest O (at first 2.19 to 2.33 Å away) move by up to 0.3 Å outwards and 0.4 Å inwards, and 4 atoms have between them formed 2 O–O bonds of 1.45 Å.", "At a charge of 0 it or the atoms near it can rearrange, but the best such structure that was found misses being stable by 0.03 eV where it comes nearest: its 8 nearest O (at first 2.19 to 2.33 Å away) move by up to 0.3 Å outwards and 0.5 Å inwards, and two O have formed a bond of 1.47 Å.", "By these energies the crystal can't form from O₂ at 1000 K and 1 bar (−1.10 eV for O), so, of the growths that its competing phases allow, the one that needs the least of that gas is taken, whether or not it is the best. These energies put the crystal 10 meV per atom above its competing phases of other formulas, which is within the functional's error, so it is taken as level with them, which narrows the chemical potentials' range or fixes them.", "At a charge of 0 the defect can capture an electron from the conduction-band bottom, which frees 1.28 eV. Its luminescence isn't settled, since its level (0/−1) turns on whether one of its orbitals moves with a band edge, which is in doubt, so these numbers are only for information. The atoms then move, by 5.9 amu^½ Å in mass-weighted distance, and give 1.01 eV to phonons, so the emission peaks at 0.27 eV. Of that relaxation, 0.02 eV is the correction for the cell's size, mostly for the ions' polarisation beyond it. The motion and its forces are only those within the cell. By the forces that set off that motion, the phonons' mean energy is 16 meV, and so the Huang–Rhys factor is 63. That makes the band 0.30 eV wide at half its height in the cold, and 0.55 eV at 300 K. The two states' parabolas cross 0.02 eV up, which is the classical barrier to capture without light. Any error in HSE06's gap passes into these energies. This capture is at the level (0/−1), 0.84 eV above the valence-band top and 1.28 eV below the conduction-band bottom. That isn't among the levels above, since the state at a charge of 0 misses being stable by 0.03 eV where it comes nearest. In that state, its 8 nearest O (at first 2.19 to 2.33 Å away) move by up to 0.3 Å outwards and 0.5 Å inwards, and two O have formed a bond of 1.47 Å.", "With the Fermi level at the valence-band top, Cu on Mg's site and a distant vacancy of Cu together cost 3.9 eV less, so there this vacancy may turn into such a pair.", "These numbers aren't settled, and are only for information. With the Fermi level at the valence-band top, the formation energy came out at 2.50 eV at a charge of +3, 4.04 eV at +1 and 5.08 eV at −1. Counted from the valence-band top, the runs put the level (+2/−1) at 0.86 eV and the level (−1/−2) at 1.55 eV. In mid-gap the formation energy came out at 4.02 eV.", "With the Fermi level at the valence-band top, the formation energy is 3.98 eV at a charge of +4. By these runs that charge is never stable, and in a larger cell the defect may not keep it.", "The remaining notes are on the crystal's structure and ground state.", "The crystal's relaxation moved far from the starting structure."]}, "run_times": {"this_property": ["Our DFT code, r²SCAN single point (14 atoms, 75 k-points): 6 s on 4 vCPUs (AMD EPYC).", "Our DFT code, HSE06 single point with band energies (14 atoms, 5×5×5 k-mesh, bands at 1 k-point): 52 s on 16 vCPUs (AMD EPYC).", "Our DFT code, r²SCAN single point with band energies (14 atoms, 128 k-points, bands at 4 k-points): 9 s on 4 vCPUs (AMD EPYC).", "Our DFT code, r²SCAN DFPT Γ-point phonons, permittivity and Born charges with their ground state (14 atoms, 6×6×6 k-mesh, further k-points of its own for the field's response): 41 s on 16 vCPUs (AMD EPYC).", "pydefect, finite-size charge corrections, 63 runs: 2 to 5 s each on 4 vCPUs, summing to 2.8 min.", "Its runs, timed or not, include those on the perfect crystal, and any on an element, but not those behind its hull of competing phases."]}}